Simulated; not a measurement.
{"formula": "CuFeO(PO4)", "space_group": "Pnma", "property": "surface energy and band edges", "of": {"face": "(1 0 0)", "terminations": ["O, with Fe at 0.67 Å beneath it as cut", "O, with Fe at 0.66 Å beneath it as cut"]}, "method": {"name": "r²SCAN+U (U = 2.5 eV on Fe) on a slab, with HSE06 for the band edges that are marked so", "program": "dft"}, "notes": ["The cut isn't flat, but goes round some atoms.", "The cut breaks 8.7 Cu–O (2.39 to 2.43 Å) and 8.7 Fe–O (1.90 to 2.07 Å) bonds per nm², for the two new faces together.", "The slab's two sides differ, so its energy and stress are their means, and any pair of numbers is in the order of the terminations.", "With a U, the d or f electrons at a face may have several states, and no other was sought.", "The slab is bare and stoichiometric. A learned potential (PET-OMat) chose its cut and starting positions, from which r²SCAN+U relaxed it, with its middle held.", "The remaining notes are on the crystal's structure and ground state.", "r²SCAN+U can choose the wrong magnetic order, or give one to a crystal that really has none."], "caution": "Some of these results are doubtful; see the notes after them.", "values": {"mean_surface_energy_J_per_m2": null, "ionisation_energy_eV": null, "electron_affinity_eV": null}, "structure": {"cell": {"a": 7.584, "b": 6.407, "c": 7.144}, "sites": [["Cu", "4a", 0, 0, 0], ["Fe", "4c", 0.1757, 0.25, 0.287], ["P", "4c", 0.3921, 0.25, 0.8691], ["O", "4c", 0.0687, 0.25, 0.5313], ["O", "4c", 0.2364, 0.25, 0.0042], ["O", "4c", 0.4152, 0.25, 0.3699], ["O", "8d", 0.1236, 0.5564, 0.2399]], "relaxed_in": "r²SCAN+U (U = 2.5 eV on Fe)", "starting_structure": "a measured one from the Crystallography Open Database", "slab": {"atoms": 192, "thickness_A": 22.8, "surface_cell": {"a": 7.14, "b": 12.81, "gamma": 90.0}}}, "ground_state": {"method": "r²SCAN+U", "program": "dft", "energy_above_hull_meV_per_atom": 0, "magnetic_order": "antiferromagnetic"}, "notes_on_the_results": {"notes": ["The slab, or the cell that it's set against, may not have kept the crystal's state of spins and orbitals, since the slab has under a quarter of that cell's gap. So its figures are unreliable, and none is given as a value.", "The remaining notes are on the crystal's structure and ground state.", "In its magnetic order, a distortion shifts atoms by up to 0.02 Å, which is averaged out in the structure that is given.", "The crystal has moments on Cu, which has no U, and in our tests on such compounds the gap in r²SCAN+U was typically a third of HSE06's."], "on_the_method": {"known_error": "None applies, since it gives no value."}}, "run_times": {"this_property": ["The learned potential PET-OMat, first guess at the structure, which DFT may not use (64 atoms): 13 s on 4 vCPUs (Intel Xeon).", "The learned potential PET-OMat, screening and relaxations of candidate slabs, 7 runs: from 9 s (at most 96 atoms) to 20 min (at most 200 atoms, 8 faces) on 16 vCPUs, summing to 43 min.", "r²SCAN+U relaxation in a fixed cell, 6 runs (spin-polarised, cell with vacuum): from 1.9 min (64 atoms, 9 k-points, 8 steps) to 15 min (192 atoms, 8 k-points, 7 steps) on 16 vCPUs, summing to 43 min.", "r²SCAN+U single point, 15 runs (spin-polarised): from 26 s (64 atoms, 18 k-points) to 17 min (192 atoms, 12 k-points, cell with vacuum) on 16 vCPUs, summing to 49 min.", "r²SCAN+U single point, 2 runs (spin-polarised): 10 min (64 atoms, 390 k-points) and 13 min (192 atoms, 30 k-points, cell with vacuum) on 32 vCPUs.", "r²SCAN+U single point with band energies, 4 runs (spin-polarised): from 23 s (64 atoms, 12 k-points, bands at 1 k-point) to 24 min (192 atoms, 12 k-points, bands at 17 k-points, cell with vacuum) on 16 vCPUs, summing to 48 min.", "HSE06 single point with band energies (64 atoms, 8 k-points, bands at 2 k-points, spin-polarised): 93 s on 32 vCPUs (AMD EPYC).", "HSE06 single point (128 atoms, 2 k-points, spin-polarised, cell with vacuum): 5.6 min on 16 vCPUs (AMD EPYC).", "HSE06 single point (128 atoms, 6 k-points, spin-polarised, cell with vacuum): 49 min on 32 vCPUs (AMD EPYC).", "HSE06 single point (64 atoms, 4 k-points, spin-polarised, cell with vacuum): 38 min on 16 vCPUs (AMD EPYC).", "Together these used 100 vCPU-hours.", "These runs were for 5 cuts of its faces together."]}}